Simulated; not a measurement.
{"formula": "Sr2GeO4", "space_group": "Pna2_1", "property": "lattice thermal conductivity", "of": {"temperature_K": 300}, "method": {"name": "the phonons' Boltzmann equation with three-phonon, four-phonon and isotope scattering, and wave-like tunnelling between branches, on forces from r²SCAN", "program": "The DFT code, phono3py 4.13 and FourPhonon 1.3, with our own scripts for the force constants", "known_error": "In our test of r²SCAN near 300 K on 44 crystals that are bonded in three dimensions, it lay typically 13% above single crystals' measured values and 50% above polycrystals', and one in ten was off by a factor of 2."}, "notes": ["The crystal is taken as perfectly ordered, and any mixing of its elements on one kind of site, as in a solid solution, would usually lower the conductivity, and greatly if their masses differ widely.", "The conductivity is a mean over directions, for the perfect lattice as it is at 0 K, whether or not that survives to this temperature.", "The force constants were fitted to the forces in 70 randomly displaced supercells, with Born charges found by perturbation theory with r²SCAN.", "The strongest bonds set the cubic forces' share, which says little of a loosely held atom.", "The carriers' medians are weighted by the heat that each mode carries, and that of the free path needn't be the product of the other two. These medians follow whichever modes still carry the heat, so more scattering can raise them.", "Branches are counted from the lowest at each wavevector.", "The phonons' mesh has 63 wavevectors, and a listed mode's share of the heat is that of all its equivalent wavevectors together. The modes nearest Γ also stand for the longer waves that the mesh misses, so their shares, and those of the lowest frequencies, depend on the mesh.", "Tunnelling between branches is in the conductivity, and is left out of the shares of the heat and of the medians.", "An element's sites are numbered in the order in which the structure lists them.", "Wavevectors q are in the reciprocal axes of the conventional cell.", "The remaining notes are on the crystal's structure and ground state.", "The gap in r²SCAN is typically 20 to 30% too narrow, by our tests."], "caution": "Some of these results are doubtful; see the notes after them.", "structure": {"cell": {"a": 14.306, "b": 5.877, "c": 9.936}, "sites": [["Sr", "4a", 0.0442, 0.2237, 0], ["Sr", "4a", 0.1209, 0.203, 0.3672], ["Sr", "4a", 0.1286, 0.728, 0.7721], ["Sr", "4a", 0.2035, 0.7088, 0.142], ["Ge", "4a", 0.0207, 0.2723, 0.6536], ["Ge", "4a", 0.2355, 0.7188, 0.486], ["O", "4a", 0.005, 0.0458, 0.7651], ["O", "4a", 0.0301, 0.4782, 0.2221], ["O", "4a", 0.0433, 0.7865, 0.0051], ["O", "4a", 0.1232, 0.82, 0.5186], ["O", "4a", 0.1364, 0.3313, 0.6134], ["O", "4a", 0.2025, 0.1444, 0.135], ["O", "4a", 0.2038, 0.4652, 0.9305], ["O", "4a", 0.2478, 0.5074, 0.3624]], "relaxed_in": "r²SCAN", "starting_structure": "a calculated one from the Materials Project"}, "values": {"conductivity_W_per_m_K": 1.4, "conductivity_by_axis_W_per_m_K": null, "isotopically_pure_conductivity_W_per_m_K": 1.4, "conductivity_in_100_nm_grains_W_per_m_K": 1.2, "frequency_below_which_heat_is_carried_in_100_nm_grains_cm-1": {"50%": 46, "90%": 133}, "percent_of_heat_by_the_lowest_three_branches_in_100_nm_grains": 58, "lattice_thermal_diffusivity_mm2_per_s": 0.63, "isochoric_heat_capacity_MJ_per_m3_K": 2.23, "heat_carriers": {"median_free_path_nm": 17, "median_speed_km_per_s": 2.7, "median_lifetime_ps": 6.1, "percent_of_heat_capacity_that_carries_half_the_heat": 0.42}, "frequency_below_which_heat_is_carried_cm-1": {"50%": 43, "90%": 115}, "percent_of_heat_by_frequency_cm-1": {"0 to 40": 43, "40 to 60": 25, "60 to 80": 17, "80 to 100": 4, "100 to 120": 2, "120 to 140": 2, "140 to 160": 1, "160 to 180": 1, "180 to 200": 1, "over 200": 5}, "percent_of_heat_by_branch": {"1": 28, "2": 29, "3": 6, "4": 4, "5": 6, "6": 1, "7 to 168": 25}, "modes_that_carry_the_most_heat": [{"branch": 2, "at": "q = (1/3, 0, 0)", "equivalent_wavevectors": 2, "frequency_cm-1": 23, "speed_km_per_s": 2.9, "lifetime_ps": 21, "percent_of_heat": 5.2}, {"branch": 1, "at": "q = (1/3, 0, 0)", "equivalent_wavevectors": 2, "frequency_cm-1": 21, "speed_km_per_s": 2.7, "lifetime_ps": 22, "percent_of_heat": 4.7}, {"branch": 2, "at": "q = (0, 1/7, 0)", "equivalent_wavevectors": 2, "frequency_cm-1": 24, "speed_km_per_s": 2.9, "lifetime_ps": 18, "percent_of_heat": 4.5}, {"branch": 1, "at": "q = (1/3, 1/7, 0)", "equivalent_wavevectors": 4, "frequency_cm-1": 32, "speed_km_per_s": 2.7, "lifetime_ps": 11, "percent_of_heat": 4.5}, {"branch": 1, "at": "q = (0, 1/7, 0)", "equivalent_wavevectors": 2, "frequency_cm-1": 24, "speed_km_per_s": 2.9, "lifetime_ps": 18, "percent_of_heat": 4.4}, {"branch": 1, "at": "q = (1/3, 1/7, 1/3)", "equivalent_wavevectors": 8, "frequency_cm-1": 44, "speed_km_per_s": 2.4, "lifetime_ps": 6.3, "percent_of_heat": 4.3}, {"branch": 5, "at": "q = (0, 0, 1/3)", "equivalent_wavevectors": 2, "frequency_cm-1": 60, "speed_km_per_s": 3.9, "lifetime_ps": 5.7, "percent_of_heat": 4.1}, {"branch": 2, "at": "q = (1/3, 0, 1/3)", "equivalent_wavevectors": 4, "frequency_cm-1": 43, "speed_km_per_s": 3.0, "lifetime_ps": 6.4, "percent_of_heat": 4.0}], "heat_capacity_weighted_anharmonic_linewidth_percent_of_frequency": 3.7, "cubic_forces_at_classical_thermal_displacements_percent_of_harmonic": 17, "four_phonon_percent_of_heat_carrying_phonons_scattering": 12, "tunnelling_percent_of_conductivity": 41}, "ground_state": {"method": "r²SCAN", "program": "dft", "energy_above_hull_meV_per_atom": 0, "magnetic_order": "none"}, "notes_on_the_results": {"notes": ["The values by direction aren't settled, since the mesh of phonons is too coarse for them.", "The conductivity would be 9% higher without four-phonon scattering, and unchanged in the relaxation-time approximation.", "Our own correction for the longest sound waves, which phono3py's mesh samples poorly, gives 14% of the conductivity.", "The grains' walls are taken to scatter every phonon. The conductivity in grains includes 0.58 W/(m K) of tunnelling, which was calculated again with the walls' scattering added to the modes' widths.", "Tunnelling isn't calculated again for the mean values without four-phonon scattering and with one isotope of each element, but is held at 0.58 W/(m K).", "By the fitted force constants, the lowest optical mode at Γ is 55 cm⁻¹, with 71% of its kinetic energy on Sr (51% on Sr1) and 25% on O (10% on O1); and the lowest mode of the waves that double the cell, at q = (1/2, 0, 0), is 31 cm⁻¹, moving the atoms mostly along c, with 59% of its kinetic energy on Sr (17% on Sr1 and 15% on Sr3), 22% on Ge (11% on Ge2 and 11% on Ge1) and 19% on O. Under 40 cm⁻¹ the fit can be off by tens of cm⁻¹, and can hide a weak instability. A mode can be low because its atoms are heavy, so these shares needn't show which atom is held most loosely.", "A separate calculation of its harmonic spectrum, by frozen waves, found no imaginary mode at its own wavevectors."]}, "run_times": {"this_property": ["Drawing of randomly displaced supercells: 9 s on 4 vCPUs (AMD EPYC).", "r²SCAN single point, 74 runs: from 16 s (224 atoms, 1 k-point) to 1.8 min (280 atoms, 3 k-points) on 16 vCPUs (AMD EPYC), summing to 52 min.", "r²SCAN DFPT permittivity and Born charges with their ground state (56 atoms, 12 k-points, further k-points of its own for the field's response): 85 s on 16 vCPUs (AMD EPYC).", "phono3py and FourPhonon, phonon Boltzmann transport with three-phonon scattering and randomly sampled four-phonon processes, after a fit of force constants to given forces (56 atoms, 63 three-phonon q-points): 27 min on 32 vCPUs (AMD EPYC).", "Together these used 29 vCPU-hours."]}}